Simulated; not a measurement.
{"series": "A film of tetragonal (P4mm) BaTiO₃ (001), 17 cation planes thick, ending in BaO, at the polar bulk's lattice, between two like electrodes, with Sr in place of all the outermost cations at the top face", "what_changes": "both electrodes", "about": "These values are gathered from the members' own records, and the series may have further members that aren't given here. A pair of members is compared in the methods that have both. The methods disagree on it if two put it in opposite orders, each by more than any stated margin, and it's otherwise too close to tell if one is within that margin. Signs are counted likewise. A percentage is null where the mean size is within the margin. Agreement between methods doesn't show that they're right.", "quantities": [{"quantity": "the electron barrier at the top electrode, with the polarisation pointing towards it, with HSE06's band edges, in eV", "methods_and_checks": ["Each is a shorted, periodic stack at 0 K, relaxed in r²SCAN+rVV10 in VASP from one domain, with interfaces that the learned potential PET-MAD proposed. The other methods are single points on that structure. The electrodes are strained onto the film, by amounts and in cells that can differ between members. An alloy is one ordered arrangement. A stack with an electrode of pure Fe, Co or Ni has collinear spin, and any other has no spin, even if it's magnetic. A barrier is the distance from the Fermi level to the film's band edge, extrapolated to its outermost cations along the straight line of the electrostatic potential at its middle's atoms, whose slope is the field. In a polar (001) fluorite that line is fitted with a tail from each face, which falls to 31% a plane, so its field is the one that the middle would have without the faces' distortions. The values with HSE06's edges are r²SCAN+rVV10's, moved by HSE06's shift of the edge in the film's bulk, so for one bulk their changes are r²SCAN+rVV10's own. These ideal interfaces miss our marks against measured ones, which are rough, oxidised and full of defects. Our 52 barriers with HSE06's edges are a mean of 0.6 eV (28%) off, counting three that we couldn't calculate as wholly wrong, and their changes between electrodes 0.47 eV (94%), with 71% of signs right. In GaN the Fermi level always came out too near the valence band, by up to 1.2 eV. In our own tests, HSE06 in the whole stack differed from its edges alone by a mean of 0.15 eV, and by up to 0.7 (25%). An electrode twice as thick moved two stacks' barriers by up to 0.07 eV (3%), and Quantum ESPRESSO matched VASP's PBEsol barriers to a mean of 0.01 eV (under 1%). Faces of nearly the same energy can have very different barriers, and the search can miss a lower one. Between HfO₂, Hf₀.₅Zr₀.₅O₂ and ZrO₂ on one electrode, beyond the usual shift between those films, 30% of the barriers differed by over 0.25 eV (14% of their mean), and the worst by 2.5 eV, which can reverse the change on switching. So such a difference may come from the face that was found, and not from the film or electrode."], "members": [{"member": "Pt(001)", "note": "Its cell has 16 Å², with an electrode strained by up to 1%.", "HSE06's edges on r²SCAN+rVV10's line-up": 0.96}, {"member": "RuO₂-ended SrRuO₃(001)", "note": "Its cell has 16 Å², with an electrode strained by up to 1%. It has doubts on spin and a band edge that may pin a lower method.", "HSE06's edges on r²SCAN+rVV10's line-up": 0.72}]}, {"quantity": "the electron barrier at the top electrode, with the polarisation pointing towards it, in eV", "methods_and_checks": ["Each is a shorted, periodic stack at 0 K, relaxed in r²SCAN+rVV10 in VASP from one domain, with interfaces that the learned potential PET-MAD proposed. The other methods are single points on that structure. The electrodes are strained onto the film, by amounts and in cells that can differ between members. An alloy is one ordered arrangement. A stack with an electrode of pure Fe, Co or Ni has collinear spin, and any other has no spin, even if it's magnetic. A barrier is the distance from the Fermi level to the film's band edge, extrapolated to its outermost cations along the straight line of the electrostatic potential at its middle's atoms, whose slope is the field. In a polar (001) fluorite that line is fitted with a tail from each face, which falls to 31% a plane, so its field is the one that the middle would have without the faces' distortions. These ideal interfaces miss our marks against measured ones, which are rough, oxidised and full of defects. Our 52 barriers with HSE06's edges are a mean of 0.6 eV (28%) off, counting three that we couldn't calculate as wholly wrong, and their changes between electrodes 0.47 eV (94%), with 71% of signs right. In GaN the Fermi level always came out too near the valence band, by up to 1.2 eV. In our own tests, HSE06 in the whole stack differed from its edges alone by a mean of 0.15 eV, and by up to 0.7 (25%). An electrode twice as thick moved two stacks' barriers by up to 0.07 eV (3%), and Quantum ESPRESSO matched VASP's PBEsol barriers to a mean of 0.01 eV (under 1%). Faces of nearly the same energy can have very different barriers, and the search can miss a lower one. Between HfO₂, Hf₀.₅Zr₀.₅O₂ and ZrO₂ on one electrode, beyond the usual shift between those films, 30% of the barriers differed by over 0.25 eV (14% of their mean), and the worst by 2.5 eV, which can reverse the change on switching. So such a difference may come from the face that was found, and not from the film or electrode."], "members": [{"member": "Pt(001)", "note": "Its cell has 16 Å², with an electrode strained by up to 1%.", "r²SCAN+rVV10": 0.57, "PBEsol": 0.42, "LDA": 0.33, "RPBE": 0.46, "TASK": 0.75}, {"member": "RuO₂-ended SrRuO₃(001)", "note": "Its cell has 16 Å², with an electrode strained by up to 1%. It has doubts on spin and a band edge that may pin a lower method.", "r²SCAN+rVV10": 0.33, "PBEsol": 0.13, "LDA": 0.08, "RPBE": 0.17, "TASK": 0.47}], "agreement": {"margin": 0.05, "all methods": {"on_each_member's_sign": {"agree": 2, "disagree": 0}, "on_each_pair's_order": {"agree": 1, "disagree": 0}}, "PBEsol against r²SCAN+rVV10": {"on_each_member's_sign": {"agree": 2, "disagree": 0}, "on_each_pair's_order": {"agree": 1, "disagree": 0}, "mean_difference": -0.175, "mean_absolute_difference_as_percent_of_the_mean_size": 38.9, "mean_absolute_difference_in_changes_between_members_as_percent_of_their_mean_size": 20.8}, "LDA against r²SCAN+rVV10": {"on_each_member's_sign": {"agree": 2, "disagree": 0}, "on_each_pair's_order": {"agree": 1, "disagree": 0}, "mean_difference": -0.245, "mean_absolute_difference_as_percent_of_the_mean_size": 54.4, "mean_absolute_difference_in_changes_between_members_as_percent_of_their_mean_size": 4.2}, "RPBE against r²SCAN+rVV10": {"on_each_member's_sign": {"agree": 2, "disagree": 0}, "on_each_pair's_order": {"agree": 1, "disagree": 0}, "mean_difference": -0.135, "mean_absolute_difference_as_percent_of_the_mean_size": 30.0, "mean_absolute_difference_in_changes_between_members_as_percent_of_their_mean_size": 20.8}, "TASK against r²SCAN+rVV10": {"on_each_member's_sign": {"agree": 2, "disagree": 0}, "on_each_pair's_order": {"agree": 1, "disagree": 0}, "mean_difference": 0.16, "mean_absolute_difference_as_percent_of_the_mean_size": 35.6, "mean_absolute_difference_in_changes_between_members_as_percent_of_their_mean_size": 16.7}}}, {"quantity": "the electron barrier at the top electrode, with the polarisation pointing away from it, with HSE06's band edges, in eV", "methods_and_checks": ["Each is a shorted, periodic stack at 0 K, relaxed in r²SCAN+rVV10 in VASP from one domain, with interfaces that the learned potential PET-MAD proposed. The other methods are single points on that structure. The electrodes are strained onto the film, by amounts and in cells that can differ between members. An alloy is one ordered arrangement. A stack with an electrode of pure Fe, Co or Ni has collinear spin, and any other has no spin, even if it's magnetic. A barrier is the distance from the Fermi level to the film's band edge, extrapolated to its outermost cations along the straight line of the electrostatic potential at its middle's atoms, whose slope is the field. In a polar (001) fluorite that line is fitted with a tail from each face, which falls to 31% a plane, so its field is the one that the middle would have without the faces' distortions. The values with HSE06's edges are r²SCAN+rVV10's, moved by HSE06's shift of the edge in the film's bulk, so for one bulk their changes are r²SCAN+rVV10's own. These ideal interfaces miss our marks against measured ones, which are rough, oxidised and full of defects. Our 52 barriers with HSE06's edges are a mean of 0.6 eV (28%) off, counting three that we couldn't calculate as wholly wrong, and their changes between electrodes 0.47 eV (94%), with 71% of signs right. In GaN the Fermi level always came out too near the valence band, by up to 1.2 eV. In our own tests, HSE06 in the whole stack differed from its edges alone by a mean of 0.15 eV, and by up to 0.7 (25%). An electrode twice as thick moved two stacks' barriers by up to 0.07 eV (3%), and Quantum ESPRESSO matched VASP's PBEsol barriers to a mean of 0.01 eV (under 1%). Faces of nearly the same energy can have very different barriers, and the search can miss a lower one. Between HfO₂, Hf₀.₅Zr₀.₅O₂ and ZrO₂ on one electrode, beyond the usual shift between those films, 30% of the barriers differed by over 0.25 eV (14% of their mean), and the worst by 2.5 eV, which can reverse the change on switching. So such a difference may come from the face that was found, and not from the film or electrode."], "members": [{"member": "Pt(001)", "note": "Its cell has 16 Å², with an electrode strained by up to 1%.", "HSE06's edges on r²SCAN+rVV10's line-up": 1.28}, {"member": "RuO₂-ended SrRuO₃(001)", "note": "Its cell has 16 Å², with an electrode strained by up to 1%. It has doubts on spin and a band edge that may pin a lower method.", "HSE06's edges on r²SCAN+rVV10's line-up": 1.52}]}, {"quantity": "the electron barrier at the top electrode, with the polarisation pointing away from it, in eV", "methods_and_checks": ["Each is a shorted, periodic stack at 0 K, relaxed in r²SCAN+rVV10 in VASP from one domain, with interfaces that the learned potential PET-MAD proposed. The other methods are single points on that structure. The electrodes are strained onto the film, by amounts and in cells that can differ between members. An alloy is one ordered arrangement. A stack with an electrode of pure Fe, Co or Ni has collinear spin, and any other has no spin, even if it's magnetic. A barrier is the distance from the Fermi level to the film's band edge, extrapolated to its outermost cations along the straight line of the electrostatic potential at its middle's atoms, whose slope is the field. In a polar (001) fluorite that line is fitted with a tail from each face, which falls to 31% a plane, so its field is the one that the middle would have without the faces' distortions. These ideal interfaces miss our marks against measured ones, which are rough, oxidised and full of defects. Our 52 barriers with HSE06's edges are a mean of 0.6 eV (28%) off, counting three that we couldn't calculate as wholly wrong, and their changes between electrodes 0.47 eV (94%), with 71% of signs right. In GaN the Fermi level always came out too near the valence band, by up to 1.2 eV. In our own tests, HSE06 in the whole stack differed from its edges alone by a mean of 0.15 eV, and by up to 0.7 (25%). An electrode twice as thick moved two stacks' barriers by up to 0.07 eV (3%), and Quantum ESPRESSO matched VASP's PBEsol barriers to a mean of 0.01 eV (under 1%). Faces of nearly the same energy can have very different barriers, and the search can miss a lower one. Between HfO₂, Hf₀.₅Zr₀.₅O₂ and ZrO₂ on one electrode, beyond the usual shift between those films, 30% of the barriers differed by over 0.25 eV (14% of their mean), and the worst by 2.5 eV, which can reverse the change on switching. So such a difference may come from the face that was found, and not from the film or electrode."], "members": [{"member": "Pt(001)", "note": "Its cell has 16 Å², with an electrode strained by up to 1%.", "r²SCAN+rVV10": 0.89, "PBEsol": 0.74, "LDA": 0.69, "RPBE": 0.78, "TASK": 1.09}, {"member": "RuO₂-ended SrRuO₃(001)", "note": "Its cell has 16 Å², with an electrode strained by up to 1%. It has doubts on spin and a band edge that may pin a lower method.", "r²SCAN+rVV10": 1.13, "PBEsol": 0.84, "LDA": 0.8, "RPBE": 0.91, "TASK": 1.36}], "agreement": {"margin": 0.05, "all methods": {"on_each_member's_sign": {"agree": 2, "disagree": 0}, "on_each_pair's_order": {"agree": 1, "disagree": 0}}, "PBEsol against r²SCAN+rVV10": {"on_each_member's_sign": {"agree": 2, "disagree": 0}, "on_each_pair's_order": {"agree": 1, "disagree": 0}, "mean_difference": -0.22, "mean_absolute_difference_as_percent_of_the_mean_size": 21.8, "mean_absolute_difference_in_changes_between_members_as_percent_of_their_mean_size": 58.3}, "LDA against r²SCAN+rVV10": {"on_each_member's_sign": {"agree": 2, "disagree": 0}, "on_each_pair's_order": {"agree": 1, "disagree": 0}, "mean_difference": -0.265, "mean_absolute_difference_as_percent_of_the_mean_size": 26.2, "mean_absolute_difference_in_changes_between_members_as_percent_of_their_mean_size": 54.2}, "RPBE against r²SCAN+rVV10": {"on_each_member's_sign": {"agree": 2, "disagree": 0}, "on_each_pair's_order": {"agree": 1, "disagree": 0}, "mean_difference": -0.165, "mean_absolute_difference_as_percent_of_the_mean_size": 16.3, "mean_absolute_difference_in_changes_between_members_as_percent_of_their_mean_size": 45.8}, "TASK against r²SCAN+rVV10": {"on_each_member's_sign": {"agree": 2, "disagree": 0}, "on_each_pair's_order": {"agree": 1, "disagree": 0}, "mean_difference": 0.215, "mean_absolute_difference_as_percent_of_the_mean_size": 21.3, "mean_absolute_difference_in_changes_between_members_as_percent_of_their_mean_size": 12.5}}}, {"quantity": "the upward polarisation in the film's middle, as a share of the bulk's at the same strain, after relaxing from the upward state", "methods_and_checks": ["Each is a shorted, periodic stack at 0 K, relaxed in r²SCAN+rVV10 in VASP from one domain, with interfaces that the learned potential PET-MAD proposed. The other methods are single points on that structure. The electrodes are strained onto the film, by amounts and in cells that can differ between members. An alloy is one ordered arrangement. A stack with an electrode of pure Fe, Co or Ni has collinear spin, and any other has no spin, even if it's magnetic. The barriers' changes on switching also miss our mark. Eight are a mean of 0.7 eV (130%) from measured ones, which is worse than guessing no change. SrRuO₃'s screening length on BaTiO₃ is 2.1 and 3.4 times two measured ones. An electrode twice as thick moved two stacks' changes by 0.05 eV (14 and 10%). Faces of nearly the same energy can have very different barriers, and the search can miss a lower one. Between HfO₂, Hf₀.₅Zr₀.₅O₂ and ZrO₂ on one electrode, beyond the usual shift between those films, 30% of the barriers differed by over 0.25 eV (14% of their mean), and the worst by 2.5 eV, which can reverse the change on switching. So such a difference may come from the face that was found, and not from the film or electrode."], "members": [{"member": "Pt(001)", "note": "Its cell has 16 Å², with an electrode strained by up to 1%.", "r²SCAN+rVV10": 0.98}, {"member": "RuO₂-ended SrRuO₃(001)", "note": "Its cell has 16 Å², with an electrode strained by up to 1%. It has doubts on spin and a band edge that may pin a lower method.", "r²SCAN+rVV10": 0.63}]}, {"quantity": "the downward polarisation in the film's middle, as a share of the bulk's at the same strain, after relaxing from the downward state", "methods_and_checks": ["Each is a shorted, periodic stack at 0 K, relaxed in r²SCAN+rVV10 in VASP from one domain, with interfaces that the learned potential PET-MAD proposed. The other methods are single points on that structure. The electrodes are strained onto the film, by amounts and in cells that can differ between members. An alloy is one ordered arrangement. A stack with an electrode of pure Fe, Co or Ni has collinear spin, and any other has no spin, even if it's magnetic. The barriers' changes on switching also miss our mark. Eight are a mean of 0.7 eV (130%) from measured ones, which is worse than guessing no change. SrRuO₃'s screening length on BaTiO₃ is 2.1 and 3.4 times two measured ones. An electrode twice as thick moved two stacks' changes by 0.05 eV (14 and 10%). Faces of nearly the same energy can have very different barriers, and the search can miss a lower one. Between HfO₂, Hf₀.₅Zr₀.₅O₂ and ZrO₂ on one electrode, beyond the usual shift between those films, 30% of the barriers differed by over 0.25 eV (14% of their mean), and the worst by 2.5 eV, which can reverse the change on switching. So such a difference may come from the face that was found, and not from the film or electrode."], "members": [{"member": "Pt(001)", "note": "Its cell has 16 Å², with an electrode strained by up to 1%.", "r²SCAN+rVV10": 1.06}, {"member": "RuO₂-ended SrRuO₃(001)", "note": "Its cell has 16 Å², with an electrode strained by up to 1%. It has doubts on spin and a band edge that may pin a lower method.", "r²SCAN+rVV10": 0.58}]}, {"quantity": "the top electrode's electron barrier with the polarisation pointing away from it, less that with it pointing towards it, in eV", "methods_and_checks": ["Each is a shorted, periodic stack at 0 K, relaxed in r²SCAN+rVV10 in VASP from one domain, with interfaces that the learned potential PET-MAD proposed. The other methods are single points on that structure. The electrodes are strained onto the film, by amounts and in cells that can differ between members. An alloy is one ordered arrangement. A stack with an electrode of pure Fe, Co or Ni has collinear spin, and any other has no spin, even if it's magnetic. A barrier is the distance from the Fermi level to the film's band edge, extrapolated to its outermost cations along the straight line of the electrostatic potential at its middle's atoms, whose slope is the field. In a polar (001) fluorite that line is fitted with a tail from each face, which falls to 31% a plane, so its field is the one that the middle would have without the faces' distortions. A cubic electrode on a perovskite starts from one registry in both polarities, and otherwise each polarity has its own lowest interfaces. A change in their bonding can outweigh the imperfect screening, and reverse the sign. The barriers' changes on switching also miss our mark. Eight are a mean of 0.7 eV (130%) from measured ones, which is worse than guessing no change. SrRuO₃'s screening length on BaTiO₃ is 2.1 and 3.4 times two measured ones. An electrode twice as thick moved two stacks' changes by 0.05 eV (14 and 10%). Faces of nearly the same energy can have very different barriers, and the search can miss a lower one. Between HfO₂, Hf₀.₅Zr₀.₅O₂ and ZrO₂ on one electrode, beyond the usual shift between those films, 30% of the barriers differed by over 0.25 eV (14% of their mean), and the worst by 2.5 eV, which can reverse the change on switching. So such a difference may come from the face that was found, and not from the film or electrode."], "members": [{"member": "Pt(001)", "note": "Its cell has 16 Å², with an electrode strained by up to 1%.", "r²SCAN+rVV10": 0.32, "PBEsol": 0.32, "LDA": 0.36, "RPBE": 0.32, "TASK": 0.34}, {"member": "RuO₂-ended SrRuO₃(001)", "note": "Its cell has 16 Å², with an electrode strained by up to 1%. It has doubts on spin and a band edge that may pin a lower method.", "r²SCAN+rVV10": 0.8, "PBEsol": 0.72, "LDA": 0.72, "RPBE": 0.74, "TASK": 0.89}], "agreement": {"margin": 0.05, "all methods": {"on_each_member's_sign": {"agree": 2, "disagree": 0}, "on_each_pair's_order": {"agree": 1, "disagree": 0}}, "PBEsol against r²SCAN+rVV10": {"on_each_member's_sign": {"agree": 2, "disagree": 0}, "on_each_pair's_order": {"agree": 1, "disagree": 0}, "mean_difference": -0.04, "mean_absolute_difference_as_percent_of_the_mean_size": 7.1, "mean_absolute_difference_in_changes_between_members_as_percent_of_their_mean_size": 16.7}, "LDA against r²SCAN+rVV10": {"on_each_member's_sign": {"agree": 2, "disagree": 0}, "on_each_pair's_order": {"agree": 1, "disagree": 0}, "mean_difference": -0.02, "mean_absolute_difference_as_percent_of_the_mean_size": 10.7, "mean_absolute_difference_in_changes_between_members_as_percent_of_their_mean_size": 25.0}, "RPBE against r²SCAN+rVV10": {"on_each_member's_sign": {"agree": 2, "disagree": 0}, "on_each_pair's_order": {"agree": 1, "disagree": 0}, "mean_difference": -0.03, "mean_absolute_difference_as_percent_of_the_mean_size": 5.4, "mean_absolute_difference_in_changes_between_members_as_percent_of_their_mean_size": 12.5}, "TASK against r²SCAN+rVV10": {"on_each_member's_sign": {"agree": 2, "disagree": 0}, "on_each_pair's_order": {"agree": 1, "disagree": 0}, "mean_difference": 0.055, "mean_absolute_difference_as_percent_of_the_mean_size": 9.8, "mean_absolute_difference_in_changes_between_members_as_percent_of_their_mean_size": 14.6}}}, {"quantity": "the top electrode's effective screening length, in Å", "methods_and_checks": ["Each is a shorted, periodic stack at 0 K, relaxed in r²SCAN+rVV10 in VASP from one domain, with interfaces that the learned potential PET-MAD proposed. The other methods are single points on that structure. The electrodes are strained onto the film, by amounts and in cells that can differ between members. An alloy is one ordered arrangement. A stack with an electrode of pure Fe, Co or Ni has collinear spin, and any other has no spin, even if it's magnetic. A barrier is the distance from the Fermi level to the film's band edge, extrapolated to its outermost cations along the straight line of the electrostatic potential at its middle's atoms, whose slope is the field. In a polar (001) fluorite that line is fitted with a tail from each face, which falls to 31% a plane, so its field is the one that the middle would have without the faces' distortions. The effective screening length is ε₀ times the barrier's change on switching, over the displacement field's. A cubic electrode on a perovskite starts from one registry in both polarities, and otherwise each polarity has its own lowest interfaces. A change in their bonding can outweigh the imperfect screening, and reverse the sign. The barriers' changes on switching also miss our mark. Eight are a mean of 0.7 eV (130%) from measured ones, which is worse than guessing no change. SrRuO₃'s screening length on BaTiO₃ is 2.1 and 3.4 times two measured ones. An electrode twice as thick moved two stacks' changes by 0.05 eV (14 and 10%). Faces of nearly the same energy can have very different barriers, and the search can miss a lower one. Between HfO₂, Hf₀.₅Zr₀.₅O₂ and ZrO₂ on one electrode, beyond the usual shift between those films, 30% of the barriers differed by over 0.25 eV (14% of their mean), and the worst by 2.5 eV, which can reverse the change on switching. So such a difference may come from the face that was found, and not from the film or electrode."], "members": [{"member": "Pt(001)", "note": "Its cell has 16 Å², with an electrode strained by up to 1%.", "r²SCAN+rVV10": 0.04}, {"member": "RuO₂-ended SrRuO₃(001)", "note": "Its cell has 16 Å², with an electrode strained by up to 1%. It has doubts on spin and a band edge that may pin a lower method.", "r²SCAN+rVV10": 0.18}]}, {"quantity": "the built-in voltage, as the top's electron barrier less the bottom's at no displacement field, in V", "methods_and_checks": ["Each is a shorted, periodic stack at 0 K, relaxed in r²SCAN+rVV10 in VASP from one domain, with interfaces that the learned potential PET-MAD proposed. The other methods are single points on that structure. The electrodes are strained onto the film, by amounts and in cells that can differ between members. An alloy is one ordered arrangement. A stack with an electrode of pure Fe, Co or Ni has collinear spin, and any other has no spin, even if it's magnetic. A barrier is the distance from the Fermi level to the film's band edge, extrapolated to its outermost cations along the straight line of the electrostatic potential at its middle's atoms, whose slope is the field. In a polar (001) fluorite that line is fitted with a tail from each face, which falls to 31% a plane, so its field is the one that the middle would have without the faces' distortions. The four built-in voltages that we checked against measurements were a mean of 1.3 V (about 190%) off, and two had the wrong sign. Faces of nearly the same energy can have very different barriers, and the search can miss a lower one. Between HfO₂, Hf₀.₅Zr₀.₅O₂ and ZrO₂ on one electrode, beyond the usual shift between those films, 30% of the barriers differed by over 0.25 eV (14% of their mean), and the worst by 2.5 eV, which can reverse the change on switching. So such a difference may come from the face that was found, and not from the film or electrode."], "members": [{"member": "Pt(001)", "note": "Its cell has 16 Å², with an electrode strained by up to 1%.", "r²SCAN+rVV10": -0.19, "PBEsol": -0.17, "LDA": -0.17, "RPBE": -0.17, "TASK": -0.19}, {"member": "RuO₂-ended SrRuO₃(001)", "note": "Its cell has 16 Å², with an electrode strained by up to 1%. It has doubts on spin and a band edge that may pin a lower method.", "r²SCAN+rVV10": 0.05, "PBEsol": 0.06, "LDA": 0.06, "RPBE": 0.05, "TASK": 0.07}], "agreement": {"margin": 0.05, "all methods": {"on_each_member's_sign": {"agree": 1, "disagree": 0, "too_close_to_tell": 1}, "on_each_pair's_order": {"agree": 1, "disagree": 0}}, "PBEsol against r²SCAN+rVV10": {"on_each_member's_sign": {"agree": 1, "disagree": 0, "too_close_to_tell": 1}, "on_each_pair's_order": {"agree": 1, "disagree": 0}, "mean_difference": 0.015, "mean_absolute_difference_as_percent_of_the_mean_size": 12.5, "mean_absolute_difference_in_changes_between_members_as_percent_of_their_mean_size": 4.2}, "LDA against r²SCAN+rVV10": {"on_each_member's_sign": {"agree": 1, "disagree": 0, "too_close_to_tell": 1}, "on_each_pair's_order": {"agree": 1, "disagree": 0}, "mean_difference": 0.015, "mean_absolute_difference_as_percent_of_the_mean_size": 12.5, "mean_absolute_difference_in_changes_between_members_as_percent_of_their_mean_size": 4.2}, "RPBE against r²SCAN+rVV10": {"on_each_member's_sign": {"agree": 1, "disagree": 0, "too_close_to_tell": 1}, "on_each_pair's_order": {"agree": 1, "disagree": 0}, "mean_difference": 0.01, "mean_absolute_difference_as_percent_of_the_mean_size": 8.3, "mean_absolute_difference_in_changes_between_members_as_percent_of_their_mean_size": 8.3}, "TASK against r²SCAN+rVV10": {"on_each_member's_sign": {"agree": 1, "disagree": 0, "too_close_to_tell": 1}, "on_each_pair's_order": {"agree": 1, "disagree": 0}, "mean_difference": 0.01, "mean_absolute_difference_as_percent_of_the_mean_size": 8.3, "mean_absolute_difference_in_changes_between_members_as_percent_of_their_mean_size": 8.3}}}, {"quantity": "the energy polarised upwards less downwards, in J/m²", "methods_and_checks": ["Each is a shorted, periodic stack at 0 K, relaxed in r²SCAN+rVV10 in VASP from one domain, with interfaces that the learned potential PET-MAD proposed. The other methods are single points on that structure. The electrodes are strained onto the film, by amounts and in cells that can differ between members. An alloy is one ordered arrangement. A stack with an electrode of pure Fe, Co or Ni has collinear spin, and any other has no spin, even if it's magnetic. These energies have no measured values to be checked against. Faces of nearly the same energy can have very different barriers, and the search can miss a lower one. Between HfO₂, Hf₀.₅Zr₀.₅O₂ and ZrO₂ on one electrode, beyond the usual shift between those films, 30% of the barriers differed by over 0.25 eV (14% of their mean), and the worst by 2.5 eV, which can reverse the change on switching. So such a difference may come from the face that was found, and not from the film or electrode."], "members": [{"member": "Pt(001)", "note": "Its cell has 16 Å², with an electrode strained by up to 1%.", "r²SCAN+rVV10": 0.41, "PBEsol": 0.37, "LDA": 0.34, "RPBE": 0.51}, {"member": "RuO₂-ended SrRuO₃(001)", "note": "Its cell has 16 Å², with an electrode strained by up to 1%. It has doubts on spin and a band edge that may pin a lower method.", "r²SCAN+rVV10": -0.02, "PBEsol": -0.02, "LDA": 0.01, "RPBE": -0.07}], "agreement": {"margin": 0.03, "all methods": {"on_each_member's_sign": {"agree": 1, "disagree": 0, "too_close_to_tell": 1}, "on_each_pair's_order": {"agree": 1, "disagree": 0}}, "PBEsol against r²SCAN+rVV10": {"on_each_member's_sign": {"agree": 1, "disagree": 0, "too_close_to_tell": 1}, "on_each_pair's_order": {"agree": 1, "disagree": 0}, "mean_difference": -0.02, "mean_absolute_difference_as_percent_of_the_mean_size": 9.3, "mean_absolute_difference_in_changes_between_members_as_percent_of_their_mean_size": 9.3}, "LDA against r²SCAN+rVV10": {"on_each_member's_sign": {"agree": 1, "disagree": 0, "too_close_to_tell": 1}, "on_each_pair's_order": {"agree": 1, "disagree": 0}, "mean_difference": -0.02, "mean_absolute_difference_as_percent_of_the_mean_size": 23.3, "mean_absolute_difference_in_changes_between_members_as_percent_of_their_mean_size": 23.3}, "RPBE against r²SCAN+rVV10": {"on_each_member's_sign": {"agree": 1, "disagree": 0, "too_close_to_tell": 1}, "on_each_pair's_order": {"agree": 1, "disagree": 0}, "mean_difference": 0.025, "mean_absolute_difference_as_percent_of_the_mean_size": 34.9, "mean_absolute_difference_in_changes_between_members_as_percent_of_their_mean_size": 34.9}}}]}